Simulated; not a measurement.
{"formula": "FeNi4Ir2", "space_group": "C2/m", "property": "electric field gradients and quadrupole couplings", "method": {"name": "r²SCAN", "program": "our DFT code", "known_error": "These runs use our DFT code's usual PAW data, as the ground state did."}, "notes": ["The gradients are for atoms at rest. Vzz is the tensor's principal value of largest size. A coupling is the size of eQVzz/h, for the isotope's tabulated quadrupole moment Q (Stone, IAEA, INDC(NDS)-0833, 2021). A site's number counts its element's sites in the structure's order.", "Spin–orbit coupling is left out, which can move the gradients at and beside Ir. In our tests it moved some heavy elements' by next to nothing, and Bi's in Bi₂Se₃ by over half.", "The gradients are those of the magnetic state, whose order, uneven filling of the orbitals or slight distortion can give a site a gradient or an asymmetry that the structure's symmetry forbids. Where it makes a site's atoms differ, the largest is given. An NQR line leaves out the hyperfine field of that order, which would split it.", "The remaining notes are on the crystal's structure and ground state.", "r²SCAN puts the magnetic metals Cr, Fe and Co too low in energy beside many of their compounds, so one that has been made can seem unstable, most of all where that element is among its competing phases.", "r²SCAN can give a metal moments that are too large, or that the real one lacks, and can choose the wrong order."], "caution": "Some of these results are doubtful; see the notes after them.", "values": {"sites": {"Fe": {"Vzz_1e21_V_per_m2": -3.76, "asymmetry": 0.96}, "Ni1": {"Vzz_1e21_V_per_m2": -1.56, "asymmetry": 0.12, "isotope": "61Ni", "quadrupole_coupling_size_MHz": 6.11, "highest_NQR_line_MHz": 3.07}, "Ni2": {"Vzz_1e21_V_per_m2": 1.12, "asymmetry": 0.37, "isotope": "61Ni", "quadrupole_coupling_size_MHz": 4.4, "highest_NQR_line_MHz": 2.25}, "Ir": {"Vzz_1e21_V_per_m2": -3.46, "asymmetry": 0.95, "Vzz_axis": "along its bonds to Fe and Ni", "isotope": "191Ir", "quadrupole_coupling_size_MHz": 68.3, "highest_NQR_line_MHz": 38.9}}}, "structure": {"cell": {"a": 8.074, "b": 3.64, "c": 5.772, "beta": 98.37}, "sites": [["Fe", "2a", 0, 0, 0], ["Ni", "4i", 0.142, 0, 0.4322], ["Ni", "4i", 0.4309, 0, 0.2939], ["Ir", "4i", 0.2859, 0, 0.8455]], "relaxed_in": "r²SCAN", "starting_structure": "a calculated one from the Alexandria database"}, "ground_state": {"method": "r²SCAN", "program": "our DFT code", "energy_above_hull_meV_per_atom": 61, "magnetic_order": "ferromagnetic"}, "notes_on_the_results": {"notes": ["By Löwdin's projections in our DFT code, Ir's d orbitals hold 8.09 electrons, and dxy + dx²−y² − (dxz + dyz)/2 − dz² is −0.02, with z along the axis of Vzz. These counts move charge from anions to cations, so they compare only between sites with like neighbours, and to about 0.03 electron. A positive imbalance makes Vzz more positive, but uneven p orbitals, which aren't counted, often outweigh it.", "The gradient at Ir is less sure than the known error says.", "The gradient at Ni1 and Ni2 is less sure than the known error says. In our repeats of gradients over 0.3 × 10²¹ V/m² that passed our other checks, our DFT code's and VASP's sizes differed by over a quarter at 17 of 48 sites of Ni, against 4% of the sites of most other elements.", "At Fe, Ni1 and Ni2, a coarser mesh of k-points may change the gradient by up to a quarter, or by 0.04 × 10²¹ V/m² where it is small.", "Where the asymmetry is near 1, Vzz's sign and axis say little."]}, "run_times": {"this_property": ["Our DFT code, r²SCAN single point with electric field gradients (7 atoms, 4,732 k-points, spin-polarised): 68 s on 16 vCPUs (AMD EPYC).", "Our DFT code, r²SCAN single point with electric field gradients on a coarser k-mesh as a check (7 atoms, 2,400 k-points, spin-polarised): 98 s on 16 vCPUs (Intel Xeon).", "Our DFT code, r²SCAN single point (7 atoms, 1,280 k-points, spin-polarised): 87 s on 16 vCPUs (AMD EPYC).", "Together these used 67 vCPU-minutes."]}}